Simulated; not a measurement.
{"series": "the step X–H → bare X + H in a nearby bond, in a cell of charge +1 (X is the site's own atom), at the dangling bonds in a stack of GeO₂ on Ge(001)", "what_changes": "the site", "about": "These values are gathered from the members' own records, and the series may have further members that aren't given here. A pair of members is compared in the methods that have both. The methods disagree on it if two put it in opposite orders, each by more than any stated margin, and it's otherwise too close to tell if one is within that margin. Signs are counted likewise. A percentage is null where the mean size is within the margin. Agreement between methods doesn't show that they're right.", "quantities": [{"quantity": "the barrier from the start, in eV", "methods_and_checks": ["Plane-wave PAW DFT, with waves that fade out about a cutoff of 510 eV and end at 561, the one k-point (¼, ¼, ¼) and 0.01 eV of Gaussian smearing. A learned potential proposed each route, and r²SCAN and HSE06 each relaxed its ends and its elastic band, unless a member's note says otherwise. The other hybrids are single points on HSE06's path, and the other functionals on r²SCAN's. Each member has its own lowest route, so the partner atoms can differ, as well as what the series changes. A route has a start and an end. Each is this route's own local minimum, with the reactants or the products side by side, and their lowest form can lie well under it. Against 10 measured activation energies of H₂'s reaction with dangling bonds and of the H's loss, with zero-point terms, HSE06 was 0.35 eV off on average (16% of their size). That missed our marks, but beat predicting no change between like cases. The others' mean misses were: HISS 0.36 eV (17%), r²SCAN 0.39 eV (18%). At the Si and Ge of a channel, its barriers counted from H₂ in the gas were on average 0.33 eV too low (21%), and its energies to free an H atom 0.48 eV too high (18%). Some of the measured barriers count from H₂ dissolved in the oxide, which could move that first error by 0.1 eV (6%) either way. Those are all in Si, SiGe, SiC or SiO₂, and no other material's, passivant's or step's energy was checked. For GeO₂ on Ge(001), the HSE06 barrier for holes from Ge into amorphous GeO₂, as a mean over its interfaces, is 0.64 eV (16%) under the median of 3 laboratories' measurements, which span 0.9 eV. "], "members": [{"member": "a dangling bond on Ge, backed by three Ge, at H101, 1.5 Å into the Ge from interface 2, Ge(001) under GeO₂", "note": "The hybrids' values are single points on r²SCAN's path. In HSE06, HISS and r²SCAN throughout the step a carrier stays in the stack's own bands, or on atoms further from the site, so the reacting atoms have another charge than the cell's, and the energies have no correction.", "HSE06": 2.04, "HISS": 2.31, "r²SCAN": 1.96}, {"member": "a dangling bond on Ge, backed by three Ge, at H102, 1.5 Å into the Ge from interface 2, Ge(001) under GeO₂", "note": "In r²SCAN the path passes a well of at least 0.22 eV, so it is more than one step, and only one of its tops was climbed. The hybrids' values are single points on r²SCAN's path. In r²SCAN another route's end, with the products placed otherwise, lies 0.20 eV under this one's, so the barrier from there is that much higher. In HSE06, HISS and r²SCAN throughout the step a carrier stays in the stack's own bands, or on atoms further from the site, so the reacting atoms have another charge than the cell's, and the energies have no correction.", "HSE06": 1.77, "HISS": 2.03, "r²SCAN": 1.66}, {"member": "a dangling bond on Ge, backed by three Ge, at H98, 0.9 Å into the Ge from interface 1, Ge(001) under GeO₂", "note": "The hybrids' values are single points on r²SCAN's path. In HSE06, HISS and r²SCAN throughout the step a carrier stays in the stack's own bands, or on atoms further from the site, so the reacting atoms have another charge than the cell's, and the energies have no correction.", "HSE06": 2.03, "HISS": 2.31, "r²SCAN": 1.93}, {"member": "a dangling bond on Ge, backed by two Ge and one O, at H99, 0.9 Å into the Ge from interface 1, Ge(001) under GeO₂", "note": "In r²SCAN the path passes a well of at least 0.24 eV, so it is more than one step, and only one of its tops was climbed. In r²SCAN throughout the step a carrier stays in the stack's own bands, or on atoms further from the site, so the reacting atoms have another charge than the cell's, and the energies have no correction.", "r²SCAN": 1.8}], "agreement": {"margin": 0.05, "all methods": {"on_each_member's_sign": {"agree": 3, "disagree": 0}, "on_each_pair's_order": {"agree": 2, "disagree": 0, "too_close_to_tell": 1}}, "HSE06 against r²SCAN": {"on_each_member's_sign": {"agree": 3, "disagree": 0}, "on_each_pair's_order": {"agree": 2, "disagree": 0, "too_close_to_tell": 1}, "mean_difference": 0.0967, "mean_absolute_difference_as_percent_of_the_mean_size": 5.2, "mean_absolute_difference_in_changes_between_members_as_percent_of_their_mean_size": 10.0}, "HISS against r²SCAN": {"on_each_member's_sign": {"agree": 3, "disagree": 0}, "on_each_pair's_order": {"agree": 2, "disagree": 0, "too_close_to_tell": 1}, "mean_difference": 0.367, "mean_absolute_difference_as_percent_of_the_mean_size": 19.8, "mean_absolute_difference_in_changes_between_members_as_percent_of_their_mean_size": 10.0}}}, {"quantity": "the reverse barrier, in eV", "methods_and_checks": ["Plane-wave PAW DFT, with waves that fade out about a cutoff of 510 eV and end at 561, the one k-point (¼, ¼, ¼) and 0.01 eV of Gaussian smearing. A learned potential proposed each route, and r²SCAN and HSE06 each relaxed its ends and its elastic band, unless a member's note says otherwise. The other hybrids are single points on HSE06's path, and the other functionals on r²SCAN's. Each member has its own lowest route, so the partner atoms can differ, as well as what the series changes. A route has a start and an end. Each is this route's own local minimum, with the reactants or the products side by side, and their lowest form can lie well under it. Against 10 measured activation energies of H₂'s reaction with dangling bonds and of the H's loss, with zero-point terms, HSE06 was 0.35 eV off on average (16% of their size). That missed our marks, but beat predicting no change between like cases. The others' mean misses were: HISS 0.36 eV (17%), r²SCAN 0.39 eV (18%). At the Si and Ge of a channel, its barriers counted from H₂ in the gas were on average 0.33 eV too low (21%), and its energies to free an H atom 0.48 eV too high (18%). Some of the measured barriers count from H₂ dissolved in the oxide, which could move that first error by 0.1 eV (6%) either way. Those are all in Si, SiGe, SiC or SiO₂, and no other material's, passivant's or step's energy was checked. For GeO₂ on Ge(001), the HSE06 barrier for holes from Ge into amorphous GeO₂, as a mean over its interfaces, is 0.64 eV (16%) under the median of 3 laboratories' measurements, which span 0.9 eV. "], "members": [{"member": "a dangling bond on Ge, backed by three Ge, at H101, 1.5 Å into the Ge from interface 2, Ge(001) under GeO₂", "note": "The hybrids' values are single points on r²SCAN's path. In HSE06, HISS and r²SCAN throughout the step a carrier stays in the stack's own bands, or on atoms further from the site, so the reacting atoms have another charge than the cell's, and the energies have no correction.", "HSE06": 0.62, "HISS": 0.72, "r²SCAN": 0.62}, {"member": "a dangling bond on Ge, backed by three Ge, at H102, 1.5 Å into the Ge from interface 2, Ge(001) under GeO₂", "note": "In r²SCAN the path passes a well of at least 0.22 eV, so it is more than one step, and only one of its tops was climbed. The hybrids' values are single points on r²SCAN's path. In r²SCAN another route's end, with the products placed otherwise, lies 0.20 eV under this one's, so the barrier from there is that much higher. In HSE06, HISS and r²SCAN throughout the step a carrier stays in the stack's own bands, or on atoms further from the site, so the reacting atoms have another charge than the cell's, and the energies have no correction.", "HSE06": 0.48, "HISS": 0.56, "r²SCAN": 0.49}, {"member": "a dangling bond on Ge, backed by three Ge, at H98, 0.9 Å into the Ge from interface 1, Ge(001) under GeO₂", "note": "The hybrids' values are single points on r²SCAN's path. In HSE06, HISS and r²SCAN throughout the step a carrier stays in the stack's own bands, or on atoms further from the site, so the reacting atoms have another charge than the cell's, and the energies have no correction.", "HSE06": 0.71, "HISS": 0.79, "r²SCAN": 0.73}, {"member": "a dangling bond on Ge, backed by two Ge and one O, at H99, 0.9 Å into the Ge from interface 1, Ge(001) under GeO₂", "note": "In r²SCAN the path passes a well of at least 0.24 eV, so it is more than one step, and only one of its tops was climbed. In r²SCAN throughout the step a carrier stays in the stack's own bands, or on atoms further from the site, so the reacting atoms have another charge than the cell's, and the energies have no correction.", "r²SCAN": 0.56}], "agreement": {"margin": 0.05, "all methods": {"on_each_member's_sign": {"agree": 3, "disagree": 0}, "on_each_pair's_order": {"agree": 3, "disagree": 0}}, "HSE06 against r²SCAN": {"on_each_member's_sign": {"agree": 3, "disagree": 0}, "on_each_pair's_order": {"agree": 3, "disagree": 0}, "mean_difference": -0.01, "mean_absolute_difference_as_percent_of_the_mean_size": 1.6, "mean_absolute_difference_in_changes_between_members_as_percent_of_their_mean_size": 8.3}, "HISS against r²SCAN": {"on_each_member's_sign": {"agree": 3, "disagree": 0}, "on_each_pair's_order": {"agree": 3, "disagree": 0}, "mean_difference": 0.0767, "mean_absolute_difference_as_percent_of_the_mean_size": 12.5, "mean_absolute_difference_in_changes_between_members_as_percent_of_their_mean_size": 16.7}}}, {"quantity": "the reaction energy, in eV", "methods_and_checks": ["Plane-wave PAW DFT, with waves that fade out about a cutoff of 510 eV and end at 561, the one k-point (¼, ¼, ¼) and 0.01 eV of Gaussian smearing. A learned potential proposed each route, and r²SCAN and HSE06 each relaxed its ends and its elastic band, unless a member's note says otherwise. The other hybrids are single points on HSE06's path, and the other functionals on r²SCAN's. Each member has its own lowest route, so the partner atoms can differ, as well as what the series changes. A route has a start and an end. Each is this route's own local minimum, with the reactants or the products side by side, and their lowest form can lie well under it. Against 10 measured activation energies of H₂'s reaction with dangling bonds and of the H's loss, with zero-point terms, HSE06 was 0.35 eV off on average (16% of their size). That missed our marks, but beat predicting no change between like cases. The others' mean misses were: HISS 0.36 eV (17%), r²SCAN 0.39 eV (18%). At the Si and Ge of a channel, its barriers counted from H₂ in the gas were on average 0.33 eV too low (21%), and its energies to free an H atom 0.48 eV too high (18%). Some of the measured barriers count from H₂ dissolved in the oxide, which could move that first error by 0.1 eV (6%) either way. Those are all in Si, SiGe, SiC or SiO₂, and no other material's, passivant's or step's energy was checked. For GeO₂ on Ge(001), the HSE06 barrier for holes from Ge into amorphous GeO₂, as a mean over its interfaces, is 0.64 eV (16%) under the median of 3 laboratories' measurements, which span 0.9 eV. "], "members": [{"member": "a dangling bond on Ge, backed by three Ge, at H101, 1.5 Å into the Ge from interface 2, Ge(001) under GeO₂", "note": "The hybrids' values are single points on r²SCAN's path. In HSE06, HISS and r²SCAN throughout the step a carrier stays in the stack's own bands, or on atoms further from the site, so the reacting atoms have another charge than the cell's, and the energies have no correction.", "HSE06": 1.41, "HISS": 1.59, "r²SCAN": 1.33}, {"member": "a dangling bond on Ge, backed by three Ge, at H102, 1.5 Å into the Ge from interface 2, Ge(001) under GeO₂", "note": "In r²SCAN the path passes a well of at least 0.22 eV, so it is more than one step, and only one of its tops was climbed. The hybrids' values are single points on r²SCAN's path. In r²SCAN another route's end, with the products placed otherwise, lies 0.20 eV under this one's, so the barrier from there is that much higher. In HSE06, HISS and r²SCAN throughout the step a carrier stays in the stack's own bands, or on atoms further from the site, so the reacting atoms have another charge than the cell's, and the energies have no correction.", "HSE06": 1.28, "HISS": 1.46, "r²SCAN": 1.17}, {"member": "a dangling bond on Ge, backed by three Ge, at H98, 0.9 Å into the Ge from interface 1, Ge(001) under GeO₂", "note": "The hybrids' values are single points on r²SCAN's path. In HSE06, HISS and r²SCAN throughout the step a carrier stays in the stack's own bands, or on atoms further from the site, so the reacting atoms have another charge than the cell's, and the energies have no correction.", "HSE06": 1.31, "HISS": 1.52, "r²SCAN": 1.2}, {"member": "a dangling bond on Ge, backed by two Ge and one O, at H99, 0.9 Å into the Ge from interface 1, Ge(001) under GeO₂", "note": "In r²SCAN the path passes a well of at least 0.24 eV, so it is more than one step, and only one of its tops was climbed. In r²SCAN throughout the step a carrier stays in the stack's own bands, or on atoms further from the site, so the reacting atoms have another charge than the cell's, and the energies have no correction.", "r²SCAN": 1.24}], "agreement": {"margin": 0.05, "all methods": {"on_each_member's_sign": {"agree": 3, "disagree": 0}, "on_each_pair's_order": {"agree": 2, "disagree": 0, "too_close_to_tell": 1}}, "HSE06 against r²SCAN": {"on_each_member's_sign": {"agree": 3, "disagree": 0}, "on_each_pair's_order": {"agree": 2, "disagree": 0, "too_close_to_tell": 1}, "mean_difference": 0.1, "mean_absolute_difference_as_percent_of_the_mean_size": 8.1, "mean_absolute_difference_in_changes_between_members_as_percent_of_their_mean_size": 18.8}, "HISS against r²SCAN": {"on_each_member's_sign": {"agree": 3, "disagree": 0}, "on_each_pair's_order": {"agree": 2, "disagree": 0, "too_close_to_tell": 1}, "mean_difference": 0.29, "mean_absolute_difference_as_percent_of_the_mean_size": 23.5, "mean_absolute_difference_in_changes_between_members_as_percent_of_their_mean_size": 37.5}}}]}